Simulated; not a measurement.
{"formula": "LiAg3Ir2O6", "space_group": "C2/m", "property": "Mössbauer parameters", "of": {"nucleus": "193Ir"}, "method": {"name": "r²SCAN", "program": "dft", "known_error": "These runs use the DFT code's usual PAW data, as the ground state did."}, "notes": ["The hyperfine field rests on the calculated magnetic order, leaves out its orbital and dipolar parts, which can be as large, and isn't given as a value. It has hardly been tested at this nucleus, and may be several times off.", "Spin–orbit coupling is left out, which can move the gradients at and beside Ir. In our tests it moved some heavy elements' by next to nothing, and Bi's in Bi₂Se₃ by over half.", "The gradients are those of the magnetic state, whose order, uneven filling of the orbitals or slight distortion can give a site a gradient or an asymmetry that the structure's symmetry forbids.", "The gradient at Ir depends on how its open d shell is filled, which spin–orbit coupling, left out here, can change. In our tests on four salts of Fe with nearly degenerate d orbitals, the splittings were mostly 1.6 to 3 times too large.", "The remaining notes are on the crystal's structure and ground state.", "Without a U, r²SCAN can turn an insulating oxide or halide with moments into a metal.", "The magnetic orders were compared without spin–orbit coupling, which is strong on Ir, and can change which is lowest.", "r²SCAN can give a metal moments that are too large, or that the real one lacks, and can choose the wrong order."], "structure": {"cell": {"a": 5.301, "b": 9.117, "c": 6.527, "beta": 105.65}, "sites": [["Li", "2a", 0, 0, 0], ["Ag", "2d", 0, 0.5, 0.5], ["Ag", "4h", 0, 0.171, 0.5], ["Ir", "4g", 0, 0.3331, 0], ["O", "4i", 0.4079, 0, 0.1655], ["O", "8j", 0.1228, 0.1769, 0.835]], "relaxed_in": "r²SCAN", "starting_structure": "a measured one from the Crystallography Open Database"}, "values": {"sites": {"Ir": {"isomer_shift_mm_per_s": -1.01, "quadrupole_splitting_mm_per_s": -0.72, "Vzz_1e21_V_per_m2": -4.27, "asymmetry": 0.74, "Vzz_axis": "at 40° to its shortest bond (to O)", "contact_hyperfine_field_T": null}}}, "ground_state": {"method": "r²SCAN", "program": "dft", "energy_above_hull_meV_per_atom": 24, "magnetic_order": "ferromagnetic"}, "notes_on_the_results": {"notes": ["The parameters are for atoms at rest. Velocities are for the γ ray of 73 keV. The splitting has the sign of eQVzz, for the ground level's tabulated quadrupole moment Q of +751 mb (Stone, IAEA, INDC(NDS)-0833, 2021).", "At Ir the calculation gives a contact hyperfine field of −22.8 T, counted as positive along the crystal's net spin moment.", "By Löwdin's projections in the DFT code, Ir's d orbitals hold 7.03 electrons, and dxy + dx²−y² − (dxz + dyz)/2 − dz² is −0.20, with z along the axis of Vzz. These counts move charge from anions to cations, so they compare only between sites with like neighbours, and to about 0.03 electron. A positive imbalance makes Vzz more positive, but uneven p orbitals, which aren't counted, often outweigh it.", "The isomer shift is against Ir metal, from the density at the nucleus by a straight line that is fitted to the measured shifts of 7 sites. So few sites make the known error itself unsure, and five of them are complex ions, which we calculated in salts of our own choice."]}, "run_times": {"this_property": ["r²SCAN single point with electric field gradients (12 atoms, 1,296 k-points, spin-polarised): 62 s on 16 vCPUs (Intel Xeon).", "r²SCAN single point with electric field gradients on a coarser k-mesh as a check (12 atoms, 700 k-points, spin-polarised): 27 s on 16 vCPUs (Intel Xeon).", "r²SCAN single point (12 atoms, 768 k-points, spin-polarised): 66 s on 16 vCPUs (AMD EPYC).", "Together these used 41 vCPU-minutes."]}}